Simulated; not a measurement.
{"formula": "Sr4MgV3O12", "space_group": "I4/mmm", "property": "band gap", "method": {"name": "HSE06, without phonons or spin–orbit coupling", "program": "dft", "known_error": "In our tests on seven magnetic oxides of Ti or V, HSE06's gap was 0.9 to 2.2 eV wider than the measured one."}, "notes": ["HSE06 can hold up moments and open a false gap in a compound that is really a metal, as many with one d electron or a mixed valence are.", "The remaining notes are on the crystal's structure and ground state.", "r²SCAN+U can choose the wrong magnetic order, or give one to a crystal that really has none.", "A U can give moments to a compound with one d electron that really has none, as it does the metal SrVO₃, and VO₂, whose ions really pair.", "With a U, an order of the d orbitals can distort a crystal far more than it really does."], "caution": "The crystal's structure or ground state is in some doubt; see the notes after the results.", "structure": {"cell": {"a": 7.755, "c": 7.68}, "sites": [["Sr", "8f", 0.25, 0.25, 0.25], ["Mg", "2a", 0, 0, 0], ["V", "2b", 0, 0, 0.5], ["V", "4c", 0, 0.5, 0], ["O", "4d", 0, 0.5, 0.25], ["O", "4e", 0, 0, 0.2652], ["O", "8i", 0.2643, 0, 0], ["O", "8j", 0.2424, 0.5, 0]], "relaxed_in": "r²SCAN+U (U = 1 eV on V)", "starting_structure": "a calculated one from the Alexandria database"}, "values": {"band_gap_eV": 1.87, "gap_type": null, "least_direct_gap_eV": null, "sizes_of_the_largest_moments_within_atomic_spheres_μB": {"V": 0.74}}, "ground_state": {"method": "r²SCAN+U", "program": "dft", "energy_above_hull_meV_per_atom": 80, "band_gap_eV": 0.64, "magnetic_order": "antiferromagnetic", "kind_of_order_is_decided_in_this_method": false}, "notes_on_the_results": {"notes": ["Whether the gap is direct is left open, since the calculated cell, of 40 atoms, is nearly 8 copies of a smaller one, whose bands it folds together.", "The remaining notes are on the crystal's structure and ground state.", "The crystal's relaxation began in space group Im-3m with 20 atoms in the primitive cell, and didn't keep that symmetry.", "The magnetic order is undecided, since the lowest states are too close to rank with confidence.", "The gap depends on the order: in r²SCAN+U and on the same k-points, another state, with a net moment of 1.0 μB per formula unit, has a gap that is 0.09 eV narrower."]}, "run_times": {"this_property": ["HSE06 single point with band energies (40 atoms, 18 k-points, bands at 8 k-points, spin-polarised): 3.2 min on 16 vCPUs (Intel Xeon)."]}}